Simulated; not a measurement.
{"formula": "Sc6NiSb2", "space_group": "P-62m", "property": "plasma frequency and Fermi velocity", "method": {"name": "r²SCAN", "program": "The DFT code and BoltzTraP2 26.3.1", "known_error": "In our tests on 28 metals, its plasma frequencies missed the measured ones by 13% in the median and were mostly too high, most of all in the magnets Fe and FeSn, at 1.7 and 2.6 times the measured."}, "notes": ["BoltzTraP2 interpolated the bands from 108 irreducible k-points. The sums over the Fermi surface are at 300 K, without spin–orbit coupling. The plasma frequency is Drude's, unscreened. All electrons are taken to have one mean free path λ, which isn't calculated. Correlations that make electrons heavier are left out.", "These are the figures of the magnetic order that is given, and can change much with that order.", "The remaining notes are on the crystal's structure and ground state.", "r²SCAN can give a metal moments that are too large, or that the real one lacks, and can choose the wrong order."], "values": {"plasma_frequency_eV": 2.25, "rms_fermi_velocity_1e5_m_per_s": 2.55, "resistivity_times_mean_free_path_1e-16_ohm_m2": 26.1, "lowest_plasma_frequency_eV": 1.53, "highest_plasma_frequency_eV": 3.24, "resistivity_times_mean_free_path_along_best_axis_1e-16_ohm_m2": 13.3, "resistivity_times_mean_free_path_along_worst_axis_1e-16_ohm_m2": 50.3, "spin_polarisation_of_current_percent": 57}, "structure": {"cell": {"a": 7.696, "c": 3.855}, "sites": [["Sc", "3f", 0.3977, 0, 0], ["Sc", "3g", 0.7641, 0, 0.5], ["Ni", "1a", 0, 0, 0], ["Sb", "2d", "1/3", "2/3", 0.5]], "relaxed_in": "r²SCAN", "starting_structure": "a calculated one from the Open Quantum Materials Database"}, "ground_state": {"method": "r²SCAN", "program": "dft", "energy_above_hull_meV_per_atom": 9, "magnetic_order": "ferromagnetic"}, "notes_on_the_results": {"notes": ["The plasma frequency is 1.53 eV in the ab plane and 3.24 along c, with a root mean square of 2.25.", "The resistivity times λ is 50.3 × 10⁻¹⁶ Ω m² in the ab plane and 13.3 along c, with a harmonic mean of 26.1.", "The mean plasma frequency is 1.99 eV for the majority spin and 1.05 eV for the minority spin, which add in squares. In these sums the two spins have 0.43 and 0.22 states per eV and atom, with root-mean-square velocities of 2.78 and 2.04 × 10⁵ m/s. With one relaxation time, the current's spin polarisation is 57%, in favour of the majority spin."]}, "run_times": {"this_property": ["r²SCAN single point with band energies, 3 runs (9 atoms, 624 k-points, spin-polarised): from 24 s (bands at 49 k-points) to 52 s (bands at 320 k-points) on 16 vCPUs (AMD EPYC), summing to 1.8 min.", "BoltzTraP2, band interpolation and Boltzmann transport, 2 runs (9 atoms, 13 bands): 6 s (49 irreducible k-points) and 6 s (108 irreducible k-points) on 4 vCPUs (Intel Xeon).", "Together these used 29 vCPU-minutes."]}}